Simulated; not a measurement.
{"formula": "Y5Sb4S", "space_group": "Immm", "property": "Bader charges", "method": {"name": "r²SCAN+rVV10, with Bader's analysis of the density", "program": "our DFT code", "known_error": "In our tests on over 100 crystals, our DFT code's and VASP's mean charges of an element differed by 0.01 e in the median, and by about 0.3 e at most, in perchlorates, where our DFT code's match a calculation with all the electrons."}, "notes": ["Sites are numbered by element in the order of the structure's list, and are given only where an element's atoms differ by 0.05 e or more.", "A Bader charge is not an oxidation state: in a salt it's usually smaller, and in an alloy it also counts how the atoms share the space.", "Our own script averages the atoms' charges, and gives any maximum of the density on a bond between two like atoms of a non-metal or metalloid to those atoms.", "Electrons between the atoms, as in an electride, count as an atom's unless the density has a maximum there.", "The values leave out spin–orbit coupling."], "structure": {"cell": {"a": 4.275, "b": 6.085, "c": 21.424}, "sites": [["Y", "2a", 0, 0, 0], ["Y", "4i", 0, 0, 0.2018], ["Y", "4i", 0, 0, 0.4072], ["Sb", "4j", 0.5, 0, 0.0993], ["Sb", "4j", 0.5, 0, 0.3047], ["S", "2d", 0.5, 0, 0.5]], "relaxed_in": "r²SCAN+rVV10", "starting_structure": "a calculated one from the Alexandria database"}, "values": {"mean_charges_e": {"Y": 1.74, "Sb": -1.78, "S": -1.58}, "charges_of_unlike_sites_e": {"Y1": 1.75, "Y2": 1.71, "Y3": 1.77}, "mean_basin_volumes_Å3": {"Y": 16.6, "Sb": 41.0, "S": 31.4}}, "ground_state": {"method": "r²SCAN+rVV10", "program": "our DFT code", "energy_above_hull_meV_per_atom": 27, "magnetic_order": "none"}, "run_times": {"this_property": ["Our DFT code, r²SCAN+rVV10 single point with Bader charges (10 atoms, 336 k-points): 18 s on 16 vCPUs (Intel Xeon)."]}}